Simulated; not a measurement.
{"formula": "InGa7N8", "space_group": "Cm", "property": "surface energy and band edges", "of": {"face": "(2 0 -1)", "terminations": ["InGa3, with 4 N at 0.67 Å beneath it as cut", "3 N, with N at 0.16 Å beneath it as cut"]}, "method": {"name": "r²SCAN on a slab", "program": "dft"}, "notes": ["The cut breaks 8.3 Ga–N (1.97 to 1.99 Å) and 2.8 In–N (2.12 Å) bonds per nm², for the two new faces together.", "The slab's two sides differ, so its energy and stress are their means, and any pair of numbers is in the order of the terminations.", "The slab is bare and stoichiometric. A learned potential (PET-OMat) chose its cut.", "The remaining notes are on the crystal's structure and ground state.", "The gap in r²SCAN is typically 20 to 30% too narrow, by our tests."], "caution": "Some of these results are doubtful; see the notes after them.", "values": {"mean_surface_energy_J_per_m2": null, "ionisation_energy_eV": null, "electron_affinity_eV": null}, "structure": {"cell": {"a": 10.509, "b": 6.455, "c": 7.669, "beta": 133.15}, "sites": [["In", "2a", 0, 0, 0], ["Ga", "2a", 0.0865, 0, 0.6668], ["Ga", "2a", 0.501, 0, 0.0054], ["Ga", "2a", 0.578, 0, 0.6665], ["Ga", "4b", 0.2498, 0.2524, 0.5026], ["Ga", "4b", 0.3363, 0.2496, 0.1729], ["N", "2a", 0.2018, 0, 0.0009], ["N", "2a", 0.2747, 0, 0.6686], ["N", "2a", 0.69, 0, 0.0039], ["N", "2a", 0.7544, 0, 0.6489], ["N", "4b", 0.0246, 0.2636, 0.1807], ["N", "4b", 0.4376, 0.2522, 0.5038]], "relaxed_in": "r²SCAN", "starting_structure": "an ordered model of a disordered alloy, made by putting other elements into a structure from the Materials Project or the Crystallography Open Database and relaxing it with the learned potential PET-OMat", "slab": {"atoms": 48, "thickness_A": 15.8, "surface_cell": {"a": 6.45, "b": 6.46, "gamma": 120.0}}}, "ground_state": {"method": "r²SCAN", "program": "dft", "energy_above_hull_meV_per_atom": 30, "magnetic_order": "none"}, "notes_on_the_results": {"notes": ["As cut, the slab has an electric field inside, from a polar cut or from charge that passes between its sides, and it wasn't relaxed. Another termination of this face needn't have one. Such a field tilts a slab's levels, and makes its energy depend on its thickness. So its figures are unreliable, and none is given as a value."], "on_the_method": {"known_error": "None applies, since it gives no value."}}, "run_times": {"this_property": ["The learned potential PET-OMat, first guess at the structure, which DFT may not use (16 atoms): 10 s on 4 vCPUs (AMD EPYC).", "The learned potential PET-OMat, screening and relaxations of candidate slabs, 4 runs (at most 128 atoms): from 66 s (1 face) to 8.4 min (14 faces) on 16 vCPUs, summing to 14 min.", "r²SCAN single point, 19 runs: from 14 s (64 atoms, 4 k-points, cell with vacuum) to 4.4 min (80 atoms, 81 k-points, cell with vacuum) on 16 vCPUs (AMD EPYC), summing to 21 min.", "r²SCAN single point, 8 runs: from 7 s (32 atoms, 4 k-points, cell with vacuum) to 19 s (32 atoms, 16 k-points, cell with vacuum) on 4 vCPUs (AMD EPYC), summing to 93 s.", "r²SCAN relaxation in a fixed cell, 9 runs (cell with vacuum): from 13 s (32 atoms, 9 k-points, 4 steps) to 3.4 min (80 atoms, 36 k-points, 5 steps) on 16 vCPUs (AMD EPYC), summing to 7.5 min.", "r²SCAN single point with band energies, 3 runs (cell with vacuum): from 23 s (48 atoms, 16 k-points, bands at 13 k-points) to 1.7 min (96 atoms, 8 k-points, bands at 17 k-points) on 16 vCPUs (AMD EPYC), summing to 2.6 min.", "r²SCAN single point with band energies, 2 runs (16 atoms, bands at 1 k-point): 5 s (32 k-points) and 6 s (45 k-points) on 4 vCPUs (AMD EPYC).", "HSE06 single point (16 atoms, 45 k-points): 17 s on 16 vCPUs (AMD EPYC).", "HSE06 single point, 4 runs (cell with vacuum): from 1.8 min (32 atoms, 4 k-points) to 60 min (48 atoms, 16 k-points) on 16 vCPUs (AMD EPYC), summing to 85 min.", "Together these used 35 vCPU-hours.", "These runs were for 6 cuts of its faces together."]}}